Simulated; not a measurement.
{"material": "amorphous SiO₂/largely crystalline HfO₂ with an oxide layer of 75% Sn and 25% Ce", "family": "dipole layers between amorphous silica and largely crystalline hafnia", "design": {"dopant": "Sn", "codopant": "Ce", "share": 25}, "added_cations_1e14_per_cm2": {"Ce": 1.81, "Sn": 5.44}, "method": "Learned potentials made this structure. NEP89 quenched the two films, and PET-MAD relaxed them, and then, with every mass set to 25 u, melted the middle of the stack at 5000 K, held it at 3200 K for 4.5 ps, cooled it to 1400 K in 9 ps and then to 100 K, and relaxed it. r²SCAN at 500 eV (PAW, Γ point, dipole correction) then relaxed it for up to 12 steps, towards 0.12 eV/Å. Atoms tagged 0 stayed where the potentials put them, and those tagged 2 moved as one body. The undoped stacks' and crystalline oxides' values were calculated beforehand in the DFT code, with the same PAW files. A threshold shift is the vacuum step of a blank, which is the same stack with a layer of HfO₂, less this stack's.", "check_against_measurements": "This method missed its check: for six elements, differences between mean shifts were 0.32 V off, where 0.25 was allowed and predicting no change gives 0.44. That supports a large change's direction, and not its size. The other quantities are unchecked. No measured shift was compared for Ce. No measured shift was compared for Sn.", "limits": "There is no silicon channel, gate metal or fixed charge, and the layer was put at the interface by hand. The potentials have no explicit long-range electrostatics. PET-MAD's energies favour large dipoles more than r²SCAN's do, so it probably exaggerates differences between layers. The slab's free faces can set its gap. The melt's height is fixed by an assumed volume for each oxide, which the added thickness mostly repeats.", "note": "This is one small glass. Its step scatters from glass to glass by 0.6 to 1.2 V, depending on the layer, so only the mean of many is a prediction. A state's shares are as the DFT code divides it among the atoms, and another division would give other shares.", "zero_of_the_shifts": "The blank only adds HfO₂ to HfO₂, which should shift nothing, yet its vacuum step lies 0.26 ± 0.05 V from that of the stack with no layer, for an unknown cause. So the zero of these shifts is unsure by about that much, and those from the blank were mostly more negative than the measured ones. This layer's mean shift is negative from the blank and positive from the stack with no layer, so the calculation doesn't show which way it moves a threshold.", "threshold_shift_of_all_cells_V": {"mean": -0.17, "standard_error": 0.061, "cells": 120, "mean_from_the_stack_with_no_layer": 0.108}, "r2SCAN": {"vacuum_step_hafnia_less_silica_eV": -1.333, "slab_gap_eV": 1.571, "highest_filled_state_shares": {"Si": 0.0, "O": 0.95, "Hf": 0.05, "Ce": 0.0, "Sn": 0.0}, "lowest_empty_state_shares": {"Si": 0.0, "O": 0.03, "Hf": 0.0, "Ce": 0.96, "Sn": 0.0}, "threshold_shift_V": 0.067, "largest_force_left_eV_per_angstrom": 0.088, "dopants": {"Ce": {"effective_coordination_number": 4.09, "oxygen_bond_angstrom": 2.188, "share_of_its_oxygens_on_Si": 0.5, "share_of_its_oxygens_on_Hf": 0.5}, "Sn": {"effective_coordination_number": 5.0, "oxygen_bond_angstrom": 2.025, "share_of_its_oxygens_on_Si": 0.4, "share_of_its_oxygens_on_Hf": 0.56}}, "Si_O_Si_bridges": 40, "oxygens_on_one_Si": 16, "O_O_bonds": 0}, "structure_from_the_learned_potentials": {"cell_angstrom": [10.5, 10.5, 30.0], "elements": "Si O Si O O O O O O Si O O Si O O O Si O O O Si O O O Si O O O O O Si O Si Si Si Si Si Si O O O O O Si Si O O O Si O O Si O Si Si O O Si O Si O O O O Si O O O O O Si O O O O Hf O O O O Hf O O Hf O Hf Hf O O O O O Hf O Hf O Hf O Hf Hf Hf O Hf O Hf O Hf O Hf O O Hf O O Hf O Hf O O O O O O Hf Hf Hf Hf O O O O Hf O O O O O O O O O Hf O O Ce O O O O O O O Sn O Sn O Sn O O Sn O Sn O O O Ce O Sn", "tags": "110101100111101110000000111110101111000111001001001010011001101110010001122221121222121211112112111212122211222112112211121112211222222211112212111111111111111111111111", "positions_angstrom": [[5.296, 5.474, 13.578], [9.193, 5.011, 16.878], [9.562, 9.841, 6.76], [5.932, 8.525, 10.587], [8.583, 8.67, 6.151], [0.517, 5.812, 18.75], [3.426, 2.815, 11.772], [3.155, 3.699, 8.315], [9.185, 4.072, 6.055], [2.24, 6.583, 10.805], [1.082, 10.203, 9.849], [8.239, 8.208, 13.181], [7.246, 7.834, 10.005], [2.905, 9.26, 8.047], [3.488, 9.614, 10.647], [5.791, 1.983, 12.514], [2.371, 9.23, 9.584], [1.441, 1.63, 7.75], [7.373, 2.01, 6.234], [2.531, 6.176, 7.764], [7.741, 3.559, 6.686], [5.068, 5.57, 8.044], [2.299, 7.861, 5.824], [6.284, 1.317, 8.506], [0.488, 0.193, 11.244], [1.401, 2.853, 10.068], [7.456, 6.365, 10.692], [5.556, 6.993, 12.962], [7.746, 0.082, 12.166], [8.574, 0.166, 7.776], [1.094, 7.106, 14.666], [7.752, 3.458, 8.341], [0.417, 5.072, 12.467], [6.776, 2.623, 9.369], [4.997, 3.103, 11.64], [8.431, 1.564, 11.786], [7.122, 0.737, 7.249], [2.515, 6.272, 6.147], [0.587, 4.054, 7.77], [1.564, 1.06, 12.084], [1.483, 6.337, 16.058], [3.39, 5.628, 10.139], [2.121, 0.061, 5.846], [1.067, 1.28, 6.181], [8.719, 9.233, 12.003], [4.037, 5.784, 5.67], [10.129, 0.573, 5.847], [1.771, 7.744, 9.815], [3.575, 5.255, 8.599], [0.416, 9.106, 7.271], [5.412, 3.174, 10.06], [7.108, 8.424, 6.85], [5.268, 4.561, 12.23], [5.492, 5.781, 6.484], [1.964, 9.177, 6.721], [0.131, 8.886, 16.619], [2.936, 7.183, 12.117], [1.657, 3.068, 8.486], [7.347, 8.009, 8.41], [1.868, 2.58, 11.588], [8.554, 8.68, 10.526], [6.373, 9.893, 6.691], [0.914, 5.704, 11.075], [1.035, 3.563, 12.583], [9.35, 1.816, 14.714], [0.985, 2.749, 5.472], [1.237, 5.369, 5.599], [7.673, 2.44, 10.707], [6.233, 7.219, 6.218], [6.572, 4.59, 6.158], [0.334, 4.105, 6.169], [4.081, 3.331, 16.984], [1.211, 9.824, 19.578], [2.401, 8.271, 22.707], [0.638, 3.338, 24.522], [4.15, 7.158, 22.994], [5.896, 5.751, 22.508], [7.272, 10.169, 14.886], [8.126, 7.528, 16.552], [7.654, 0.531, 24.459], [5.798, 6.057, 20.358], [4.146, 3.342, 24.521], [0.645, 0.529, 24.465], [4.144, 1.907, 22.996], [9.978, 7.238, 14.827], [0.65, 7.155, 23.001], [9.551, 6.124, 20.219], [7.642, 3.341, 24.518], [9.32, 7.718, 18.821], [5.875, 9.408, 17.302], [0.664, 6.99, 20.956], [3.01, 4.477, 19.698], [9.392, 4.49, 24.096], [5.781, 1.463, 18.363], [9.338, 2.318, 20.489], [2.388, 0.494, 22.511], [10.288, 10.141, 18.24], [5.364, 1.274, 15.542], [8.832, 8.881, 15.332], [2.392, 4.49, 24.096], [2.286, 6.265, 19.932], [5.894, 3.022, 22.701], [4.147, 8.76, 18.233], [4.143, 5.782, 24.462], [0.64, 1.904, 22.994], [4.156, 8.59, 24.522], [7.363, 8.342, 18.361], [0.778, 1.857, 20.874], [5.895, 4.492, 24.09], [7.65, 8.59, 24.52], [5.901, 8.274, 22.699], [10.163, 6.694, 17.1], [9.281, 4.135, 19.836], [9.393, 5.75, 22.515], [2.42, 0.652, 20.317], [6.836, 5.271, 14.13], [9.403, 9.743, 24.091], [9.404, 8.272, 22.707], [4.316, 1.853, 20.795], [3.138, 9.912, 16.809], [7.462, 1.838, 20.904], [0.655, 8.587, 24.528], [5.674, 7.286, 18.721], [4.304, 3.229, 19.024], [1.437, 10.284, 15.463], [7.645, 1.906, 22.99], [5.903, 9.74, 24.091], [7.647, 6.784, 20.723], [7.175, 9.649, 19.836], [5.898, 0.498, 22.508], [7.641, 5.783, 24.468], [7.65, 7.157, 22.995], [4.147, 0.531, 24.464], [2.391, 3.018, 22.71], [9.399, 0.497, 22.504], [2.386, 5.746, 22.512], [9.992, 0.269, 14.693], [2.919, 1.616, 18.633], [4.064, 6.906, 20.882], [9.764, 1.208, 10.966], [0.644, 5.779, 24.472], [2.402, 9.74, 24.096], [5.87, 4.324, 19.554], [9.392, 3.025, 22.702], [2.338, 4.094, 15.33], [1.502, 3.772, 17.103], [1.747, 8.555, 14.435], [2.508, 1.525, 15.133], [4.525, 9.682, 13.377], [0.701, 0.871, 17.062], [4.163, 9.897, 19.874], [1.277, 5.825, 13.646], [4.472, 8.402, 11.898], [9.344, 1.394, 18.79], [5.872, 0.471, 13.73], [8.293, 1.975, 15.993], [5.921, 0.572, 20.316], [8.667, 2.167, 13.27], [10.306, 9.54, 12.184], [7.719, 6.257, 12.657], [10.463, 2.915, 15.118], [6.868, 0.672, 16.776], [2.825, 7.366, 18.423], [8.397, 9.949, 17.265], [4.06, 5.113, 14.53], [10.012, 3.202, 17.319], [9.349, 5.156, 12.643], [3.695, 1.375, 16.742]]}, "structure_after_r2SCAN": {"cell_angstrom": [10.5, 10.5, 30.0], "elements": "Si O Si O O O O O O Si O O Si O O O Si O O O Si O O O Si O O O O O Si O Si Si Si Si Si Si O O O O O Si Si O O O Si O O Si O Si Si O O Si O Si O O O O Si O O O O O Si O O O O Hf O O O O Hf O O Hf O Hf Hf O O O O O Hf O Hf O Hf O Hf Hf Hf O Hf O Hf O Hf O Hf O O Hf O O Hf O Hf O O O O O O Hf Hf Hf Hf O O O O Hf O O O O O O O O O Hf O O Ce O O O O O O O Sn O Sn O Sn O O Sn O Sn O O O Ce O Sn", "tags": "110101100111101110000000111110101111000111001001001010011001101110010001122221121222121211112112111212122211222112112211121112211222222211112212111111111111111111111111", "positions_angstrom": [[5.397, 5.63, 13.583], [9.336, 5.364, 16.957], [9.562, 9.841, 6.76], [6.083, 8.653, 10.638], [8.583, 8.67, 6.151], [0.674, 6.193, 18.833], [3.498, 2.906, 11.772], [3.155, 3.699, 8.315], [9.185, 4.072, 6.055], [2.352, 6.662, 10.84], [1.202, 10.299, 9.881], [8.356, 8.332, 13.197], [7.349, 7.905, 10.016], [2.905, 9.26, 8.047], [3.61, 9.682, 10.622], [5.874, 2.162, 12.568], [2.454, 9.294, 9.6], [1.441, 1.63, 7.75], [7.373, 2.01, 6.234], [2.531, 6.176, 7.764], [7.741, 3.559, 6.686], [5.068, 5.57, 8.044], [2.299, 7.861, 5.824], [6.284, 1.317, 8.506], [0.592, 0.3, 11.263], [1.432, 2.921, 10.085], [7.557, 6.449, 10.732], [5.702, 7.149, 12.995], [7.868, 0.172, 12.177], [8.574, 0.166, 7.776], [1.222, 7.342, 14.693], [7.752, 3.458, 8.341], [0.524, 5.218, 12.546], [6.791, 2.623, 9.37], [5.058, 3.239, 11.66], [8.536, 1.642, 11.772], [7.122, 0.737, 7.249], [2.515, 6.272, 6.147], [0.587, 4.054, 7.77], [1.632, 1.185, 12.13], [1.63, 6.611, 16.102], [3.414, 5.643, 10.138], [2.121, 0.061, 5.846], [1.067, 1.28, 6.181], [8.825, 9.325, 11.988], [4.037, 5.784, 5.67], [10.129, 0.573, 5.847], [1.86, 7.818, 9.862], [3.575, 5.255, 8.599], [0.416, 9.106, 7.271], [5.476, 3.259, 10.08], [7.108, 8.424, 6.85], [5.262, 4.712, 12.246], [5.492, 5.781, 6.484], [1.964, 9.177, 6.721], [0.276, 9.182, 16.674], [3.106, 7.256, 12.124], [1.657, 3.068, 8.486], [7.347, 8.009, 8.41], [1.935, 2.7, 11.608], [8.673, 8.75, 10.511], [6.373, 9.893, 6.691], [0.996, 5.854, 11.157], [1.16, 3.717, 12.619], [9.469, 2.042, 14.689], [0.985, 2.749, 5.472], [1.237, 5.369, 5.599], [7.715, 2.433, 10.68], [6.233, 7.219, 6.218], [6.572, 4.59, 6.158], [0.334, 4.105, 6.169], [4.183, 3.652, 16.991], [1.374, 10.214, 19.621], [2.549, 8.728, 22.739], [0.786, 3.795, 24.554], [4.298, 7.615, 23.026], [6.043, 6.208, 22.54], [7.368, 10.394, 14.922], [8.281, 7.852, 16.65], [7.802, 0.988, 24.491], [5.935, 6.424, 20.4], [4.294, 3.799, 24.552], [0.792, 0.986, 24.497], [4.291, 2.364, 23.028], [10.115, 7.511, 14.891], [0.798, 7.612, 23.032], [9.702, 6.527, 20.28], [7.79, 3.798, 24.55], [9.504, 8.134, 18.889], [6.017, 9.74, 17.38], [0.808, 7.418, 20.998], [3.164, 4.85, 19.752], [9.54, 4.948, 24.127], [5.941, 1.837, 18.378], [9.492, 2.708, 20.512], [2.536, 0.951, 22.542], [10.419, 10.459, 18.299], [5.451, 1.514, 15.572], [8.955, 9.145, 15.362], [2.54, 4.947, 24.127], [2.437, 6.639, 20.027], [6.042, 3.479, 22.732], [4.289, 9.103, 18.327], [4.29, 6.239, 24.494], [0.788, 2.361, 23.025], [4.304, 9.047, 24.554], [7.517, 8.694, 18.45], [0.935, 2.281, 20.906], [6.043, 4.949, 24.121], [7.797, 9.048, 24.552], [6.048, 8.731, 22.731], [10.345, 7.039, 17.181], [9.431, 4.53, 19.896], [9.541, 6.208, 22.546], [2.551, 1.052, 20.363], [6.932, 5.352, 14.105], [9.551, 10.2, 24.123], [9.551, 8.729, 22.739], [4.462, 2.284, 20.81], [3.273, 10.21, 16.868], [7.604, 2.259, 20.931], [0.802, 9.044, 24.56], [5.817, 7.649, 18.773], [4.442, 3.611, 19.037], [1.578, 10.536, 15.511], [7.793, 2.364, 23.021], [6.05, 10.197, 24.122], [7.778, 7.193, 20.719], [7.326, 10.057, 19.885], [6.045, 0.955, 22.54], [7.789, 6.24, 24.499], [7.798, 7.614, 23.026], [4.294, 0.988, 24.496], [2.539, 3.476, 22.742], [9.546, 0.954, 22.536], [2.534, 6.203, 22.544], [10.12, 0.503, 14.718], [3.051, 1.98, 18.663], [4.221, 7.326, 20.917], [9.87, 1.305, 10.952], [0.792, 6.236, 24.504], [2.549, 10.197, 24.128], [6.007, 4.71, 19.549], [9.54, 3.482, 22.734], [2.461, 4.358, 15.396], [1.563, 4.048, 17.134], [1.876, 8.794, 14.461], [2.625, 1.79, 15.17], [4.634, 9.843, 13.369], [0.823, 1.148, 17.079], [4.316, 10.293, 19.935], [1.362, 6.011, 13.72], [4.601, 8.531, 11.912], [9.508, 1.754, 18.828], [5.945, 0.653, 13.78], [8.393, 2.23, 15.957], [6.071, 0.987, 20.349], [8.783, 2.311, 13.23], [10.408, 9.639, 12.189], [7.835, 6.393, 12.694], [10.55, 3.171, 15.093], [6.982, 0.968, 16.804], [2.96, 7.72, 18.498], [8.539, 10.282, 17.307], [4.181, 5.378, 14.59], [10.037, 3.492, 17.282], [9.458, 5.299, 12.738], [3.8, 1.685, 16.788]]}, "run_times": ["melt and quench of 2 cells with the learned potential PET-MAD, 64 runs (168 atoms): 2,030 to 7,468 s each on 4 vCPUs (AMD EPYC, Intel Xeon).", "r²SCAN relaxation, 128 runs (168 atoms): 374 to 7,427 s each on 16 vCPUs (AMD EPYC, Intel Xeon).", "HSE06 single point, 3 runs (168 atoms): 549 to 1,929 s each on 16 vCPUs (AMD EPYC, Intel Xeon)."]}